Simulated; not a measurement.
{"formula": "Ba2Ga2Sn3", "space_group": "C2/m", "property": "Bader charges", "method": {"name": "r²SCAN, with Bader's analysis of the density", "program": "our DFT code", "known_error": "In our tests on over 100 crystals, our DFT code's and VASP's mean charges of an element differed by 0.01 e in the median, and by about 0.3 e at most, in perchlorates, where our DFT code's match a calculation with all the electrons."}, "notes": ["Sites are numbered by element in the order of the structure's list, and are given only where an element's atoms differ by 0.05 e or more.", "A Bader charge is not an oxidation state: in a salt it's usually smaller, and in an alloy it also counts how the atoms share the space.", "Our own script averages the atoms' charges, and gives any maximum of the density on a bond between two like atoms of a non-metal or metalloid to those atoms.", "Electrons between the atoms, as in an electride, count as an atom's unless the density has a maximum there.", "The values leave out spin–orbit coupling."], "structure": {"cell": {"a": 13.404, "b": 4.518, "c": 7.245, "beta": 96.36}, "sites": [["Ba", "4i", 0.349, 0, 0.2701], ["Ga", "4i", 0.0627, 0, 0.3794], ["Sn", "2a", 0, 0, 0], ["Sn", "4i", 0.3591, 0, 0.774]], "relaxed_in": "r²SCAN", "starting_structure": "a calculated one from the Alexandria database"}, "values": {"mean_charges_e": {"Ba": 1.23, "Ga": -0.35, "Sn": -0.59}, "charges_of_unlike_sites_e": {"Sn1": -0.45, "Sn2": -0.66}, "mean_basin_volumes_Å3": {"Ba": 29.4, "Ga": 24.7, "Sn": 36.6}}, "ground_state": {"method": "r²SCAN", "program": "our DFT code", "energy_above_hull_meV_per_atom": 64, "magnetic_order": "none"}, "run_times": {"this_property": ["Our DFT code, r²SCAN single point with Bader charges (7 atoms, 480 k-points): 14 s on 16 vCPUs (AMD EPYC)."]}}